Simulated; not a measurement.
{"formula": "KNaZnO2", "space_group": "C2/c", "property": "orbital make-up of the electronic states", "method": {"name": "r²SCAN, with Löwdin's projections of the states", "program": "our DFT code", "known_error": "In our tests on 61 crystals, our DFT code and VASP agreed within 0.05 eV on a centre and 1 point on a share nine times in ten, but another choice of orbitals often changes a share by 10 to 60% of itself, and typically moves a centre by 0.1 eV, or by 0.3 for an early metal's d and 0.7 for a metal's p."}, "notes": ["Our DFT code projects the states on free atoms' orbitals, made orthogonal by Löwdin's method, and our own script averages over energy, so counts and shares are approximate.", "A shell's centre is the mean energy of the middle 80% of its filled states, over all its element's atoms, and its marks are the means around their 10% and 90% points. Its count includes its share of the bonds, so a formally empty shell has one too.", "What a shell has below the lowest energy that is counted, as in the 2s bands of N, O and F, is left out, so its count can be short.", "In our tests against measurement (in arXiv:1505.05245 and arXiv:2007.11150), r²SCAN put the d states of Zn and Cd 1.6 to 3.2 eV too high.", "Energies are from the valence-band top, and states are counted down to −12 eV, or −17 for K 3p and Zn 3d. A shell may have gaps between its marks, so its centre is a mean and needn't be a level. Weight in a distant band can pull a mark far out, and the centre too.", "The shares of the highest filled and the lowest empty state are means over any states that are degenerate with them. Those within 0.3 eV can differ, since a flatter band nearby can outweigh that state.", "The remaining notes are on the crystal's structure and ground state.", "A measured crystal that otherwise matches it is reported with a distortion to a lower symmetry, which the calculated one lacks.", "The gap of an oxide of Zn, Cd, In or tetravalent Sn in r²SCAN is often half the real one."], "caution": "Some of these results are doubtful; see the notes after them.", "values": {"filled_shells": {"K 3p": {"electrons_per_atom": 6.0, "centre_eV": -13.29, "lower_mark_eV": -13.4, "upper_mark_eV": -13.1}, "Zn 3d": {"electrons_per_atom": 10.0, "centre_eV": -4.66, "lower_mark_eV": -5.1, "upper_mark_eV": -2.5}, "O 2p": {"electrons_per_atom": 5.4, "centre_eV": -1.58, "lower_mark_eV": -4.3, "upper_mark_eV": -0.3}}, "shares_within_0.3_eV_of_the_valence_band_top_percent": {"O 2p": 83, "Zn 3d": 14, "the rest": 3}, "shares_within_0.3_eV_of_the_conduction_band_bottom_percent": {"O 2p": 8, "Zn 3d": 1, "the rest": 91}, "shares_of_the_highest_filled_state_percent": {"O 2p": 85, "Zn 3d": 14, "the rest": 2}, "shares_of_the_lowest_empty_state_percent": {"O 2p": 4, "Zn 3d": 1, "the rest": 95}}, "structure": {"cell": {"a": 6.986, "b": 9.611, "c": 5.514, "beta": 126.23}, "sites": [["K", "4e", 0, 0.1254, 0.25], ["Na", "4e", 0, 0.7711, 0.25], ["Zn", "4e", 0, 0.4901, 0.25], ["O", "8f", 0.181, 0.3925, 0.1326]], "relaxed_in": "r²SCAN", "starting_structure": "a measured one from the Crystallography Open Database"}, "ground_state": {"method": "r²SCAN", "program": "our DFT code", "energy_above_hull_meV_per_atom": 0, "magnetic_order": "none"}, "notes_on_the_results": {"notes": ["The highest energy at which K 3p holds most of the states is −13.08 eV, and the next band begins 7.60 eV above that.", "The rest of the states lies in shells that aren't named, such as most elements' outer s, or in no orbital, as between the atoms. At the conduction-band bottom it is so large that the named shells are a poor description. Most metals' empty p shells aren't projected on, so their neighbours' counts and shares take in part of that weight.", "The remaining notes are on the crystal's structure and ground state.", "The crystal's relaxation began in space group P2_1/c with 20 atoms in the primitive cell, and ended within 0.03 Å of the higher symmetry of space group C2/c."]}, "run_times": {"this_property": ["Our DFT code, r²SCAN single point with density of states (10 atoms, 6×6×6 k-mesh, 12×12×12 k-mesh for the density of states): 16 s on 16 vCPUs (AMD EPYC)."]}}